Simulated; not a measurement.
{"formula": "Sr8As3PBr4", "space_group": "R-3m", "property": "effective masses", "method": {"name": "r²SCAN+rVV10 without spin–orbit coupling or phonons, as the bare bands' conductivity masses, averaged over each edge's carriers at 300 K", "program": "The DFT code and BoltzTraP2 26.3.1", "known_error": "In our tests against HSE06 with spin–orbit coupling, r²SCAN's mean masses were 8% off for the electrons of 12 semiconductors and 13% off for the holes of nine, which were mostly too light."}, "notes": ["A carrier's mass is the harmonic mean over directions.", "The distance to the next band is the least at one k-point, among the states within 0.1 eV of the edge.", "Spin–orbit coupling splits a degenerate valence top, and can make the holes' density-of-states mass lighter.", "The calculated cell is nearly 4 copies of a smaller one. That folds the bands, so the next band can be the same one, brought from another wavevector.", "The remaining notes are on the crystal's structure and ground state.", "The gap in r²SCAN+rVV10 is typically 20 to 30% too narrow, by our tests."], "values": {"electron_mass_mₑ": 0.45, "electron_density_of_states_mass_mₑ": 1.0, "effective_density_of_conduction_states_at_300_K_per_cm3": 2.6e+19, "distance_to_the_next_conduction_band_eV": 0.0, "hole_mass_mₑ": 2.8, "hole_masses_by_direction_mₑ": {"in the ab plane": 2.3, "along c": 4.8}, "hole_density_of_states_mass_mₑ": 4.2, "effective_density_of_valence_states_at_300_K_per_cm3": 2.2e+20, "distance_to_the_next_valence_band_eV": 0.0}, "structure": {"cell": {"a": 9.018, "c": 21.968}, "sites": [["Sr", "6c", 0, 0, 0.2383], ["Sr", "18h", 0.165, 0.835, 0.5711], ["As", "9d", 0.5, 0, 0.5], ["P", "3b", 0, 0, 0.5], ["Br", "3a", 0, 0, 0], ["Br", "9e", 0.5, 0, 0]], "relaxed_in": "r²SCAN+rVV10", "starting_structure": "a calculated one from the Alexandria database"}, "ground_state": {"method": "r²SCAN+rVV10", "program": "dft", "energy_above_hull_meV_per_atom": 1, "magnetic_order": "none"}, "notes_on_the_results": {"notes": ["Three bands meet at the conduction bottom, to within 5 meV.", "Two bands meet at the valence top, to within 5 meV."]}, "run_times": {"this_property": ["r²SCAN+rVV10 single point with band energies, 6 runs (16 atoms, 3×3×3 k-mesh): from 7 s (bands at 19 k-points) to 39 s (bands at 320 k-points) on 16 vCPUs (AMD EPYC), summing to 2.0 min.", "BoltzTraP2, band interpolation and Boltzmann transport (16 atoms, 12 bands, 568 irreducible k-points): 13 s on 4 vCPUs (AMD EPYC).", "Together these used 34 vCPU-minutes."]}}